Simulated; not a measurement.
{"formula": "V2MoRh", "space_group": "Cmcm", "property": "magnetocrystalline anisotropy and orbital moments", "method": {"name": "r²SCAN with spin–orbit coupling, in the projected form, by second variation, summed by tetrahedra, without the spins' canting", "program": "dft", "known_error": "On 20 ferromagnetic metals in our tests, given their measured structures and orders, it had the measured easy direction for 16 and the anisotropy constant within a factor of two for 10, but another order can reverse its sign. r²SCAN has no unique form for spins that can tilt. On 60 random magnets with small cells, in the DFT code but with smearing, older PAW data and coarser k-meshes, the spin–orbit part in its multicollinear form, which we trust less, differed from the projected form's by a median of 21%, and had the other sign for 6."}, "notes": ["The anisotropy is for 0 K, and includes the dipolar energy. We haven't tested the orbital moments against measurements.", "The remaining notes are on the crystal's structure and ground state.", "r²SCAN can give a metal moments that are too large, or that the real one lacks, and can choose the wrong order."], "values": {"anisotropy_constant_MJ_per_m3": 0.15, "anisotropy_energy_meV_per_magnetic_atom": 0.017, "easy_axis": "b", "hard_axis": "c", "direction_is_clear_of_the_k_point_error": true, "spin_magnetisation_T": 0.2, "orbital_moments_μB": {"spins along b": {"V": -0.003, "Rh": -0.005}, "spins along a": {"V": -0.002, "Rh": 0.001}}}, "structure": {"cell": {"a": 6.105, "b": 8.588, "c": 4.241}, "sites": [["V", "8g", 0.2418, 0.1236, 0.25], ["Mo", "4c", 0, 0.8698, 0.25], ["Rh", "4c", 0, 0.3843, 0.25]], "relaxed_in": "r²SCAN", "starting_structure": "a calculated one from the Open Quantum Materials Database"}, "ground_state": {"method": "r²SCAN", "program": "dft", "energy_above_hull_meV_per_atom": 30, "magnetic_order": "ferrimagnetic"}, "notes_on_the_results": {"notes": ["In the calculated order, spins are opposed in all of the Mo–V pairs at 2.58 Å and in all at 2.63 Å. The real crystal's pattern can be another.", "Spin–orbit coupling is added to the collinear state by second variation. In r²SCAN the spin moments within atomic spheres are V 0.58, Mo −0.33, Rh 0.09 μB. The magnetic atoms are taken to be those of V and Mo.", "The easiest direction is b. Spins along a cost 0.0171 meV per magnetic atom more, and along c, the hardest, 0.0274. The barrier between the first two is K = 0.148 MJ/m³, to within about 0.036 from the k-points and how they are summed.", "In meV per magnetic atom, the energy along a less that along b is made of +0.0217 from spin–orbit coupling in second variation with smearing, −0.0048 from removing the smearing and +0.0002 from the dipolar fields between the atoms (without a sample's shape). Half the change in each element's spin–orbit energy is V +0.0023, Mo +0.0042, Rh +0.0152. That splits what two elements cause together equally between them, and would add up to the first part if second order were exact.", "Orbital moments are means over a site's atoms, projected on orthogonalised (Löwdin) atomic orbitals, in second variation, and positive where parallel to the atom's spin.", "The anisotropy field 2|K|/M would be 1.88 T and the hardness 2.18, but no field, magnetic hardness or energy product is given as a value where μ₀M is under 0.2 T.", "The dipolar part is summed over the spin density of the run without spin–orbit coupling. It leaves out each atom's field on itself, taking an atom to be all the points that lie nearest to it.", "In its projected form, r²SCAN sees the spin density only along the direction that is being tested, so a tilt of the spins away from that direction has no exchange field. Symmetry lets the spins cant when they lie along some of these directions. The projected form leaves out the energy of that canting, which can exceed the whole anisotropy, and reverse its sign.", "The finest k-mesh has 3,528 points. The directions' energies are summed on it by tetrahedra, which have no smearing but converge more slowly with the k-mesh. The density, the spin and orbital moments and the elements' shares have a Gaussian smearing of 0.1 eV. The PAW data and the cutoff, of 495 eV, are the defaults of the DFT code."]}, "run_times": {"this_property": ["r²SCAN single point (8 atoms, 441 k-points, spin-polarised): 46 s on 4 vCPUs (Intel Xeon).", "NumPy and SciPy, dipolar sum over the spin density: 6 s on 4 vCPUs (Intel Xeon).", "r²SCAN single point with force-theorem magnetic anisotropy, continued from the converged state (8 atoms, 441 k-points, 3,528-point k-mesh for the non-self-consistent bands, spin-polarised): 8.2 min on 4 vCPUs (Intel Xeon).", "Together these used 36 vCPU-minutes."]}}